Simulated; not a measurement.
{"formula": "RbCaYCl6", "space_group": "P-31c", "property": "spin–orbit splittings at the band edges", "method": {"name": "r²SCAN with spin–orbit coupling", "program": "dft", "known_error": "In our tests on 11 semiconductors with no atom heavier than tellurium, r²SCAN's split-off energies were typically 5% under the measured ones (in Carrier and Wei, arXiv:cond-mat/0403409), while its gaps are usually too narrow, and its spin splittings have had only one test against measurement (Sakano et al., arXiv:1205.3005)."}, "notes": ["The bands, and so the gap, were made self-consistent with spin–orbit coupling, with no atom moved.", "The crystal has an inversion, which with time reversal keeps every level twofold, so no band's spins are split.", "Coordinates of k are in the reciprocal axes of the conventional cell.", "The remaining notes are on the crystal's structure and ground state.", "The gap of a halide in r²SCAN+rVV10 is typically 25 to 35% too narrow, by our tests."], "values": {"r²SCAN_gap_without_the_coupling_eV": 5.94, "r²SCAN_gap_with_the_coupling_eV": 5.93, "valence_top_at": "near k = (0.33, 0, 0)", "conduction_bottom_at": "H", "valence_spin_splitting_meV": 0, "valence_spin_splitting_coefficient_α_eV_Å": 0, "conduction_spin_splitting_meV": 0, "conduction_spin_splitting_coefficient_α_eV_Å": 0}, "structure": {"cell": {"a": 7.05, "c": 13.527}, "sites": [["Rb", "2b", 0, 0, 0], ["Ca", "2c", "1/3", "2/3", 0.25], ["Y", "2d", "2/3", "1/3", 0.25], ["Cl", "12i", 0.0091, 0.3808, 0.6378]], "relaxed_in": "r²SCAN+rVV10", "starting_structure": "a calculated one from the Alexandria database"}, "ground_state": {"method": "r²SCAN+rVV10", "program": "dft", "energy_above_hull_meV_per_atom": 25, "magnetic_order": "none"}, "notes_on_the_results": {"notes": ["Without the coupling, neither edge is a threefold level that lies clear of the other bands, so no split-off energy is given."]}, "run_times": {"this_property": ["r²SCAN single point, 2 runs (18 atoms): 7 s (32 k-points) and 22 s (75 k-points) on 4 vCPUs.", "r²SCAN single point with band energies, 3 runs (18 atoms, 32 k-points): from 8 s (bands at 30 k-points) to 12 s (bands at 18 k-points) on 16 vCPUs (Intel Xeon), summing to 31 s.", "r²SCAN+SOC single point with band energies (18 atoms, 32 k-points, with a search for the band edges over many further k-points): 33 s on 16 vCPUs (Intel Xeon).", "Together these used 19 vCPU-minutes."]}}